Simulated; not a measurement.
{"formula": "InOAt", "space_group": "Pmmn", "property": "one free layer's structure and bands, and the energy to peel it off the crystal", "method": {"name": "r²SCAN+rVV10, with HSE06 for the gap that is marked so", "program": "dft", "known_error": "In our tests its exfoliation energies lay within the wide scatter of measurements for three crystals and 35% under the one measurement for a fourth, the gaps of 11 monolayers were on average a fifth narrower than tunnelling spectra give on a substrate (which itself narrows them), and the ionisation energies of three dichalcogenides were within 0.15 eV of the usual values on a substrate, so that with the narrow gaps their affinities came out 0.4 to 0.6 eV too large, while wide-gap BN's ionisation energy was 1.5 eV too small. Those tests were all without HSE06."}, "notes": ["X lies along the layer's a, and Y along its b.", "The layer's other figures leave out spin–orbit coupling.", "The layer was relaxed with about 14 Å of vacuum between its images, keeping its symmetry, and wasn't tested for distortions or unstable vibrations. Its cell is converged to about 0.3% by its stress, with any steps made between relaxations in fixed cells.", "The space group and the ground state are the bulk crystal's, as are the sizes of the errors in the later notes, though their warnings about the method hold for the layer too.", "The remaining notes are on the crystal's structure and ground state.", "Nearly all the compounds of At from which the hull is built are copies of like elements' compounds, so a missing competing phase is likelier than usual.", "Spin–orbit coupling, left out unless a result names it, is strong in At. In our r²SCAN tests it raised four astatides' formation energies by 0.2 eV per At atom, lowered KAtF₄'s by as much, and narrowed the astatides' gaps by up to 0.9 eV.", "The ground state's two gaps alone don't show whether spin–orbit coupling has inverted the bands.", "The gap of an oxide of Zn, Cd, In or tetravalent Sn in r²SCAN+rVV10 is often half the real one.", "With spin–orbit coupling a gap in r²SCAN+rVV10 is usually too narrow, unless the bands are inverted, so it needn't be nearer the real one than the gap without."], "caution": "Some of these results are doubtful; see the notes after them.", "values": {"exfoliation_energy_meV_per_Å2": 18.2, "exfoliation_energy_meV_per_atom": 48, "layer_band_gap_eV": 0.99, "layer_gap_is_direct": false, "layer_least_direct_gap_eV": 1.42, "layer_valence_top_at": "X", "layer_conduction_bottom_at": "Γ", "layer_band_gap_hse06_eV": 1.48, "layer_band_gap_with_spin_orbit_eV": 0.8, "layer_ionisation_energy_eV": 5.22, "layer_electron_affinity_eV": 4.23, "layer_magnetic_order": "none", "layer_thickness_between_outermost_nuclei_Å": 6.4, "layer_strain_when_freed_percent": 0.0, "layer_spacing_in_the_crystal_Å": 9.6, "shortest_contact_between_layers_Å": 4.25}, "structure": {"free_layer": {"layer_group_in_its_standard_setting": "pmmn", "cell": {"a": 3.88, "b": 4.052, "gamma": 90.0}, "columns": ["element", "x", "y", "height_Å"], "atoms": [["In", 0.75, 0.75, -0.963], ["In", 0.25, 0.25, 0.963], ["O", 0.75, 0.25, -0.242], ["O", 0.25, 0.75, 0.242], ["At", 0.25, 0.75, -3.202], ["At", 0.75, 0.25, 3.202]], "relaxed_in": "r²SCAN+rVV10"}, "bulk_crystal": {"origin_choice": 2, "cell": {"a": 3.88, "b": 4.052, "c": 9.605}, "sites": [["In", "2a", 0.25, 0.25, 0.1002], ["O", "2b", 0.25, 0.75, 0.0253], ["At", "2b", 0.25, 0.75, 0.6662]], "relaxed_in": "r²SCAN+rVV10", "starting_structure": "a guess, made by putting other elements into another crystal's structure, with its cell estimated from like compounds, by learned potentials and a fit to DFT's volumes"}}, "ground_state": {"method": "r²SCAN+rVV10", "program": "dft", "energy_above_hull_meV_per_atom": 62, "magnetic_order": "none"}, "notes_on_the_results": {"notes": ["Where the edges lie is less sure than the gap, since other valleys may come close.", "In HSE06, by the DFT code, at the same positions and without spin–orbit coupling, the layer's gap is 1.48 eV, indirect by 0.35 eV. The crystal's gap in HSE06 is 1.00 eV.", "In the DFT code's r²SCAN+rVV10, the layer's gap is 0.80 eV with spin–orbit coupling and 0.99 eV without.", "The shortest contact between the crystal's layers is At–At, which may be partly a chemical bond, unlike those in the van der Waals crystals of our tests."]}, "run_times": {"this_property": ["r²SCAN+rVV10 single point, 6 runs (6 atoms): from 17 s (40 k-points, cell with vacuum) to 27 s (256 k-points) on 4 vCPUs (Intel Xeon), summing to 2.3 min.", "r²SCAN+rVV10 relaxation in a fixed cell, 3 runs (6 atoms, 64 k-points, cell with vacuum): from 63 s (3 steps) to 69 s (4 steps) on 4 vCPUs (Intel Xeon), summing to 3.3 min.", "r²SCAN+rVV10 single point with band energies, 2 runs (6 atoms, 64 k-points, bands at 98 k-points, cell with vacuum): 12 s each on 16 vCPUs (Intel Xeon).", "r²SCAN+rVV10 single point with band energies, 2 runs (6 atoms, 64 k-points, bands at 26 k-points, cell with vacuum): 30 to 34 s each on 4 vCPUs (Intel Xeon).", "HSE06 single point with band energies, 2 runs (6 atoms, bands at 2 k-points): 15 s (147 k-points) and 88 s (50 k-points) on 16 vCPUs.", "r²SCAN+rVV10+SOC single point with band energies, 2 runs (6 atoms, 40 k-points, cell with vacuum): 35 s (bands at 14 k-points) and 5.1 min (with a search for the band edges over many further k-points) on 16 vCPUs (Intel Xeon).", "Together these used 2.5 vCPU-hours."]}}